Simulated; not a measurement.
{"formula": "Fe3(PO4)4", "space_group": "P2_1/c", "property": "electric field gradients and quadrupole couplings", "method": {"name": "r²SCAN+U (U = 2.5 eV on Fe)", "program": "dft", "known_error": "In our tests on 74 crystals, none a known magnet or with a U, 83 quadrupole couplings lay typically 10% from the measured ones, but small ones can be far off, and in four salts with nearly degenerate d orbitals Fe's Mössbauer splittings were mostly 1.6 to 3 times too large."}, "notes": ["The gradients are for atoms at rest. Vzz is the tensor's principal value of largest size. A coupling is the size of eQVzz/h, for the isotope's tabulated quadrupole moment Q (Stone, IAEA, INDC(NDS)-0833, 2021). A site's number counts its element's sites in the structure's order.", "The gradients are those of the magnetic state, whose order, uneven filling of the orbitals or slight distortion can give a site a gradient or an asymmetry that the structure's symmetry forbids. Where it makes a site's atoms differ, the largest is given. An NQR line leaves out the hyperfine field of that order, which would split it.", "The remaining notes are on the crystal's structure and ground state.", "r²SCAN+U can choose the wrong magnetic order, or give one to a crystal that really has none."], "caution": "Some of these results are doubtful; see the notes after them.", "values": {"sites": {"Fe1": {"Vzz_1e21_V_per_m2": -1.26, "asymmetry": 0.88}, "Fe2": {"Vzz_1e21_V_per_m2": 2.2, "asymmetry": 0.91}, "P1": {"Vzz_1e21_V_per_m2": 1.3, "asymmetry": 0.64}, "P2": {"Vzz_1e21_V_per_m2": 1.82, "asymmetry": 0.38}, "O1": {"Vzz_1e21_V_per_m2": 9.24, "asymmetry": 0.47, "Vzz_axis": "at 16° to its shortest bond (to P)", "isotope": "17O", "quadrupole_coupling_size_MHz": 5.72, "highest_NQR_line_MHz": 1.65}, "O2": {"Vzz_1e21_V_per_m2": 8.44, "asymmetry": 0.79, "Vzz_axis": "at 23° to its shortest bond (to P)", "isotope": "17O", "quadrupole_coupling_size_MHz": 5.22, "highest_NQR_line_MHz": 1.43}, "O3": {"Vzz_1e21_V_per_m2": 9.59, "asymmetry": 0.32, "Vzz_axis": "at 13° to its shortest bond (to P)", "isotope": "17O", "quadrupole_coupling_size_MHz": 5.94, "highest_NQR_line_MHz": 1.75}, "O4": {"Vzz_1e21_V_per_m2": 10.4, "asymmetry": 0.8, "Vzz_axis": "at 31° to its shortest bond (to P)", "isotope": "17O", "quadrupole_coupling_size_MHz": 6.43, "highest_NQR_line_MHz": 1.76}, "O5": {"Vzz_1e21_V_per_m2": 8.92, "asymmetry": 0.44, "Vzz_axis": "at 21° to its shortest bond (to P)", "isotope": "17O", "quadrupole_coupling_size_MHz": 5.52, "highest_NQR_line_MHz": 1.6}, "O6": {"Vzz_1e21_V_per_m2": 9.05, "asymmetry": 0.55, "Vzz_axis": "at 18° to its shortest bond (to P)", "isotope": "17O", "quadrupole_coupling_size_MHz": 5.61, "highest_NQR_line_MHz": 1.6}, "O7": {"Vzz_1e21_V_per_m2": 7.65, "asymmetry": 0.9, "Vzz_axis": "at 29° to its shortest bond (to P)", "isotope": "17O", "quadrupole_coupling_size_MHz": 4.73, "highest_NQR_line_MHz": 1.27}, "O8": {"Vzz_1e21_V_per_m2": 9.79, "asymmetry": 0.48, "Vzz_axis": "at 20° to its shortest bond (to P)", "isotope": "17O", "quadrupole_coupling_size_MHz": 6.06, "highest_NQR_line_MHz": 1.75}}}, "structure": {"cell": {"a": 7.757, "b": 4.935, "c": 15.79, "beta": 110.32}, "sites": [["Fe", "2a", 0, 0, 0], ["Fe", "4e", 0.3365, 0.17, 0.2983], ["P", "4e", 0.0128, 0.5059, 0.1428], ["P", "4e", 0.4336, 0.1323, 0.117], ["O", "4e", 0.0517, 0.6908, 0.9359], ["O", "4e", 0.0447, 0.7894, 0.1125], ["O", "4e", 0.1274, 0.0038, 0.3086], ["O", "4e", 0.2043, 0.0615, 0.7127], ["O", "4e", 0.258, 0.1026, 0.0353], ["O", "4e", 0.4067, 0.022, 0.2036], ["O", "4e", 0.4132, 0.053, 0.8908], ["O", "4e", 0.5128, 0.5679, 0.8786]], "relaxed_in": "r²SCAN+U (U = 2.5 eV on Fe)", "starting_structure": "a calculated one from the Alexandria database"}, "ground_state": {"method": "r²SCAN+U", "program": "dft", "energy_above_hull_meV_per_atom": 148, "magnetic_order": "ferromagnetic"}, "notes_on_the_results": {"notes": ["By Löwdin's projections, O3's p orbital along the axis of Vzz holds 1.57 electrons, and the two across it 1.77 each on average; O4's p orbital along the axis of Vzz holds 1.52 electrons, and the two across it 1.74 each on average; O8's p orbital along the axis of Vzz holds 1.54 electrons, and the two across it 1.75 each on average. These counts move charge from anions to cations, so they compare only between sites with like neighbours, and to about 0.03 electron. In our tests such counts followed large changes of a gradient, but not always those of about 10%.", "At Fe1, Fe2, P1 and P2, a coarser mesh of k-points may change the gradient by up to a quarter, or by 0.04 × 10²¹ V/m² where it is small.", "Where the asymmetry is near 1, Vzz's sign and axis say little.", "The remaining notes are on the crystal's structure and ground state.", "The electrons with a U may settle in several states, and this is the lowest that a search found in this cell.", "The crystal comes out as a metal with its U, which suits insulators: a U favours moments, and an order of charges or orbitals that would open a gap can be missed."]}, "run_times": {"this_property": ["r²SCAN+U single point with electric field gradients, 2 runs (46 atoms, spin-polarised): 1.9 min (100 k-points) and 3.7 min (192 k-points) on 16 vCPUs (AMD EPYC).", "r²SCAN+U single point (46 atoms, 180 k-points, spin-polarised): 2.1 min on 16 vCPUs (AMD EPYC).", "Together these used 2.1 vCPU-hours."]}}